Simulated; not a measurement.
{"formula": "Ba2Ag4GaSn3", "space_group": "P-4m2", "property": "electric field gradients and quadrupole couplings", "method": {"name": "r²SCAN", "program": "dft", "known_error": "In our tests on 74 crystals, 83 quadrupole couplings of various elements lay typically 10% from the measured ones, and within 25% four times in five, though small ones can be far off."}, "notes": ["The gradients are for atoms at rest. Vzz is the tensor's principal value of largest size. A coupling is the size of eQVzz/h, for the isotope's tabulated quadrupole moment Q (Stone, IAEA, INDC(NDS)-0833, 2021). A site's number counts its element's sites in the structure's order.", "Spin–orbit coupling is left out, which can move the gradients at and beside Sn. In our tests it moved some heavy elements' by next to nothing, and Bi's in Bi₂Se₃ by over half."], "structure": {"cell": {"a": 4.78, "c": 11.408}, "sites": [["Ba", "2g", 0, 0.5, 0.2489], ["Ag", "1a", 0, 0, 0], ["Ag", "1b", 0.5, 0.5, 0], ["Ag", "2g", 0, 0.5, 0.6258], ["Ga", "1c", 0.5, 0.5, 0.5], ["Sn", "1d", 0, 0, 0.5], ["Sn", "2g", 0, 0.5, 0.8706]], "relaxed_in": "r²SCAN", "starting_structure": "a calculated one from the Alexandria database"}, "values": {"sites": {"Ba": {"Vzz_1e21_V_per_m2": 3.12, "asymmetry": 0.18, "isotope": "137Ba", "quadrupole_coupling_size_MHz": 17.8, "highest_NQR_line_MHz": 8.96}, "Ag1": {"Vzz_1e21_V_per_m2": null}, "Ag2": {"Vzz_1e21_V_per_m2": -0.07, "asymmetry": 0.0}, "Ag3": {"Vzz_1e21_V_per_m2": 2.75, "asymmetry": 0.36}, "Ga": {"Vzz_1e21_V_per_m2": -4.2, "asymmetry": 0.0, "Vzz_axis": "along c", "isotope": "69Ga", "quadrupole_coupling_size_MHz": 17.4, "highest_NQR_line_MHz": 8.68}, "Sn1": {"Vzz_1e21_V_per_m2": -13.0, "asymmetry": 0.0}, "Sn2": {"Vzz_1e21_V_per_m2": 5.56, "asymmetry": 0.3}}}, "ground_state": {"method": "r²SCAN", "program": "dft", "energy_above_hull_meV_per_atom": 46, "magnetic_order": "none"}, "notes_on_the_results": {"notes": ["In 10²¹ V/m², Vzz comes out as −0.27 (asymmetry 0.00) at Ag1. That isn't given as a value, since it changes much with the k-points.", "By Löwdin's projections, Ga's p orbital along the axis of Vzz holds 0.82 electrons, and the two across it 0.68 each on average. These counts move charge from anions to cations, so they compare only between sites with like neighbours, and to about 0.03 electron. In our tests an imbalance of under 0.2 electron followed the gradient poorly.", "At Ba, Ag2, Ag3, Sn1 and Sn2, a coarser mesh of k-points may change the gradient by up to a quarter, or by 0.04 × 10²¹ V/m² where it is small."]}, "run_times": {"this_property": ["r²SCAN single point with electric field gradients, 2 runs (10 atoms): 19 s (726 k-points) and 35 s (1,440 k-points) on 16 vCPUs (AMD EPYC).", "r²SCAN single point (10 atoms, 384 k-points): 56 s on 4 vCPUs (AMD EPYC).", "Together these used 18 vCPU-minutes."]}}